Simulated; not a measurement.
{"molecule": "BMe2(iPr)", "what": "How isopropyldimethylborane ionises, takes up an electron and breaks into ions, in the gas", "formula": "C5H13B", "ligands": {"Me": "methyl", "iPr": "isopropyl"}, "about": "Each species is calculated as one molecule in vacuum, in its lowest form found. Molecules are chosen to fill series, and some have never been made.", "series": ["The ions of MMe2(iPr), in the gas", "The ions of B(iPr)X2, in the gas", "The ions of BMe2X, in the gas", "The ions of BMe₃₋ₙ(iPr)ₙ, in the gas", "Ions by the loss of Me from MMe2(iPr), in the gas", "Ions by the loss of X from B(iPr)X2, in the gas", "Ions by the loss of Me from BMe2X, in the gas", "Ions by the loss of iPr from MMe2(iPr), in the gas", "Ions by the loss of iPr from B(iPr)X2, in the gas", "Ions by the loss of X from BMe2X, in the gas"], "method": {"program": "PySCF 2.15.1, with density fitting. Our own code converges most of its orbitals, by direct minimisation, moves the atoms, and does some of its sums in a faster order.", "structures": "Relaxed in ωB97X-D3(BJ) and def2-TZVP (def2-SVP on C and H past 12 atoms), with core potentials beyond Kr, and with diffuse s and p functions for an anion. Differences of its forces gave the harmonic vibrations. Hirshfeld's charges and spins rest on spherical, spin-restricted Hartree–Fock atoms in their ground configurations, with fractional fillings.", "search": "A neutral's shapes, conformers and spins were searched with the learned potential OrbMol-v2, and then with DFT. Each ion was relaxed in its likely spins, first in def2-SVP, from the neutral's structure, from forms that the potential proposed and, with up to 8 atoms, from stretched and bent ones. It's the lowest form that any start reached, even if its bonds changed. Other isomers weren't searched for, and may lie lower.", "energies": "Differences of single points on those structures, with all electrons and scalar relativity (X2C), in x2c-TZVPPall with diffuse s, p and d functions (on H, x2c-TZVPall with a diffuse s). Each electronic state is the lowest found in ωB97X-D3(BJ), and the other methods start from it. Open shells are unrestricted, and so is a singlet where that was found to lower it. The main method is ωB97M-V, whose VV10 term is added after convergence, and B2GP-PLYP is a double hybrid. Each species has the spin that is lowest in ωB97M-V, unless all three other functionals put another lower. PBE0, and r²SCAN more so, tend to spread a hole or an extra electron too widely, which makes such ions too stable. An anion counts only if it holds its electron, in ωB97M-V and at its own structure, since the energy of one that doesn't depends on the basis.", "CCSD(T)": "On BHandHLYP's determinant of the same state, in x2c-QZVPPall with diffuse s to f functions (on H, x2c-TZVPPall with diffuse s and p). The empty orbitals are cut to the natural ones with fillings over about 10⁻⁴, and MP2 adds the rest. The valence is correlated, with the outer core of groups 1 to 12 and the filled d shell of groups 13 and 14. It isn't extrapolated to a complete basis.", "shared_terms": "Every method's value includes the same spin–orbit shift, from two-component X2C with Boettger's screening, in a split-valence basis, with 30% exact and 70% non-collinear Slater exchange, whose spin part is scaled where a transition metal's spin would otherwise change. In tests that scaling itself lowered a state by up to 0.14 eV (2% of an ionisation energy), and which states had it isn't recorded. The shift can also miss much of a degenerate level's lowering, which matters most in small radicals of heavy metals. Adiabatic values and thresholds are for 0 K, with the same unscaled zero-point energies. Vertical ones have none. An affinity is positive where the anion lies below the neutral.", "neutrals_whose_search_was_refined_in_PBE0-D3(BJ)_in_dft": ["BMe2(iPr)", "CH3", "BMe2", "iPr"]}, "checks_against_measurements": ["On 58 measured vertical ionisation energies of main-group molecules (all closed-shell, and mostly halides, hydrides and organics), ωB97M-V is off by a mean of 0.14 eV (1.3%), which passes the limit of 3% that was set beforehand, as do its trends. Its mean signed error is -0.7%, and its largest is 0.64 eV. Its differences between related molecules are 8% off, and 123 of the 123 that are clearly not zero have the right sign. The other methods' mean errors are PBE0-D3(BJ) 2.6% on 58, r²SCAN-D4 3.9% on 58, B2GP-PLYP-D3(BJ) 1.5% on 58, CCSD(T) 0.8% on 57.", "On 34 measured adiabatic ionisation energies of main-group molecules (mostly small hydrides, halides and alkyls, and none of Ga, In, Sn or Zn), ωB97M-V is off by a mean of 0.16 eV (1.6%), which passes the limit of 3% that was set beforehand, as do its trends. Its mean signed error is -1.5%, and its largest is 0.49 eV. Its differences between related molecules are 6% off, and 62 of the 63 that are clearly not zero have the right sign. The other methods' mean errors are PBE0-D3(BJ) 2.0% on 52, r²SCAN-D4 2.6% on 52, B2GP-PLYP-D3(BJ) 1.4% on 52, CCSD(T) 0.7% on 52. Cases that ωB97M-V was probably fitted to don't count for it.", "On 16 measured thresholds of dissociative ionisation (of halomethanes, three hydrides and three carbonyls), ωB97M-V is off by a mean of 0.25 eV (2.1%), which passes the limit of 3% that was set beforehand, as do its trends. It had no case like this one, so this counts as unchecked.", "Vertical affinities and the other thresholds have no check of their own."], "check_of_the_search": "120 of these molecules, of up to 25 atoms, were drawn at random and calculated again from other starts, with twice the search. Of 63 main-group ones, 59 kept their ionisation energies and adiabatic affinity within 0.05 eV (about 0.5% of an ionisation energy), and in 1 a value changed by over 0.2 eV or only one search found the ion. Of 57 with a transition metal, 54 kept their ionisation energies and adiabatic affinity within 0.05 eV (about 0.5% of an ionisation energy), and in none a value changed by over 0.2 eV or only one search found the ion.", "check_in_a_second_code": "Psi4 1.11 repeated ωB97M-V's single points for 56 small molecules drawn at random, from its own first guess and with no search for the electronic state. Of 99 adiabatic ionisation energies and affinities, 88 agree within 0.02 eV (about 0.2% of an ionisation energy, or 1% of an affinity), and 9 differ by over 0.1 eV. In 8 of those Psi4's total energies are the higher, as they would be if it stopped in a higher state. The median difference is 0.3 meV. ", "ionisation": {"vertical_ionisation_energy": {"eV": {"ωB97M-V": 9.95, "PBE0-D3(BJ)": 9.68, "r²SCAN-D4": 9.47, "B2GP-PLYP-D3(BJ)": 9.93, "CCSD(T)": 10.1}, "agreement": "They agree on its sign, and span 0.63 eV (6% of ωB97M-V's).", "of_which_eV": {"spin–orbit": 0.0}}, "adiabatic_ionisation_energy": {"eV": {"ωB97M-V": 8.9, "PBE0-D3(BJ)": 8.71, "r²SCAN-D4": 8.55, "B2GP-PLYP-D3(BJ)": 8.89, "CCSD(T)": 9.04}, "agreement": "They agree on its sign, and span 0.49 eV (6% of ωB97M-V's).", "of_which_eV": {"zero-point": -0.09, "spin–orbit": 0.0}}, "the_ion's_relaxation_from_the_neutral's_structure_in_ωB97M-V_eV": -0.96, "the_orbital_that_is_emptied_in_ωB97M-V": {"percent_on": {"C 2p": 60, "H 1s": 20, "B 2p": 16}, "rms_radius_Å": 1.9, "without_that_electron_it_is_a": "doublet"}}, "attachment": {"notes": ["At the neutral's structure, BMe2(iPr)⁻ isn't bound in these calculations, so no vertical affinity is given.", "No form of BMe2(iPr)⁻ was found that holds its electron and lies less than 1 eV above BMe2(iPr), in ωB97X-D3(BJ) and without zero-point energy."]}, "breaking": {"a_threshold_is": "The least energy that an electron has to bring, for two parts at rest in their lowest forms. An ion can appear later than that, since no barrier or rate of breaking is calculated, and attachment happens only at the molecule's resonances, which aren't calculated either. A negative threshold means that the step gives out energy. To break a bond into neutrals or an ion pair, an electron usually has to excite the molecule first, which can take several eV more than the energy given. Only the breaks that are listed were calculated, and another, such as one within a ligand or the loss of H2 or HX, may need less.", "breaks": [{"parts": [{"species": "BMe(iPr)", "name": "isopropyl(methyl)boron", "spins": {"BMe(iPr)": "doublet", "BMe(iPr)⁺": "singlet", "BMe(iPr)⁻": "singlet"}, "in_ωB97M-V_eV": {"adiabatic ionisation energy": 5.71, "adiabatic electron affinity": 0.15}}, {"species": "CH3", "name": "methyl radical", "spins": {"CH3": "doublet", "CH3⁺": "singlet", "CH3⁻": "singlet"}, "in_ωB97M-V_eV": {"adiabatic ionisation energy": 9.74, "adiabatic electron affinity": 0.05}}], "thresholds": [{"bond dissociation energy at 0 K": "BMe2(iPr) → BMe(iPr) + CH3", "eV": {"ωB97M-V": 4.49, "PBE0-D3(BJ)": 4.28, "r²SCAN-D4": 4.07, "B2GP-PLYP-D3(BJ)": 4.32, "CCSD(T)": 4.39}, "agreement": "They agree on its sign, and span 0.42 eV (9% of ωB97M-V's).", "of_which_eV": {"zero-point": -0.26, "spin–orbit": 0.0}}, {"dissociative ionisation": "e⁻ + BMe2(iPr) → BMe(iPr)⁺ + CH3 + 2 e⁻", "eV": {"ωB97M-V": 10.2, "PBE0-D3(BJ)": 10.17, "r²SCAN-D4": 10.01, "B2GP-PLYP-D3(BJ)": 10.13, "CCSD(T)": 10.31}, "agreement": "They agree on its sign, and span 0.30 eV (3% of ωB97M-V's).", "of_which_eV": {"zero-point": -0.25, "spin–orbit": 0.0}, "dissociation_energy_of_BMe2(iPr)⁺_into_these_in_ωB97M-V_eV": 1.3}, {"dissociative ionisation": "e⁻ + BMe2(iPr) → BMe(iPr) + CH3⁺ + 2 e⁻", "eV": {"ωB97M-V": 14.22, "PBE0-D3(BJ)": 14.27, "r²SCAN-D4": 14.23, "B2GP-PLYP-D3(BJ)": 14.1, "CCSD(T)": 14.2}, "agreement": "They agree on its sign, and span 0.17 eV (1% of ωB97M-V's).", "of_which_eV": {"zero-point": -0.22, "spin–orbit": 0.0}, "dissociation_energy_of_BMe2(iPr)⁺_into_these_in_ωB97M-V_eV": 5.32}, {"dissociative attachment": "e⁻ + BMe2(iPr) → BMe(iPr)⁻ + CH3", "eV": {"ωB97M-V": 4.33, "PBE0-D3(BJ)": 4.31, "r²SCAN-D4": 4.12, "B2GP-PLYP-D3(BJ)": 4.28, "CCSD(T)": 4.15}, "agreement": "They agree on its sign, and span 0.21 eV (5% of ωB97M-V's).", "of_which_eV": {"zero-point": -0.31, "spin–orbit": 0.0}}, {"dissociative attachment": "e⁻ + BMe2(iPr) → BMe(iPr) + CH3⁻", "eV": {"ωB97M-V": 4.43, "PBE0-D3(BJ)": 4.36, "r²SCAN-D4": 4.2, "B2GP-PLYP-D3(BJ)": 4.37, "CCSD(T)": 4.34}, "agreement": "They agree on its sign, and span 0.23 eV (5% of ωB97M-V's).", "of_which_eV": {"zero-point": -0.29, "spin–orbit": 0.0}}, {"ion pair": "e⁻ + BMe2(iPr) → BMe(iPr)⁺ + CH3⁻ + e⁻", "eV": {"ωB97M-V": 10.14, "PBE0-D3(BJ)": 10.24, "r²SCAN-D4": 10.14, "B2GP-PLYP-D3(BJ)": 10.18, "CCSD(T)": 10.25}, "agreement": "They agree on its sign, and span 0.11 eV (1% of ωB97M-V's).", "of_which_eV": {"zero-point": -0.29, "spin–orbit": 0.0}}]}, {"parts": [{"species": "BMe2", "name": "dimethylboron", "spins": {"BMe2": "doublet", "BMe2⁺": "singlet", "BMe2⁻": "singlet"}, "in_ωB97M-V_eV": {"adiabatic ionisation energy": 5.87, "adiabatic electron affinity": 0.06}}, {"species": "iPr", "name": "isopropyl radical", "spins": {"iPr": "doublet", "iPr⁺": "singlet", "iPr⁻": "singlet"}, "in_ωB97M-V_eV": {"adiabatic ionisation energy": 7.24, "adiabatic electron affinity": -0.29}}], "thresholds": [{"bond dissociation energy at 0 K": "BMe2(iPr) → BMe2 + iPr", "eV": {"ωB97M-V": 4.13, "PBE0-D3(BJ)": 3.88, "r²SCAN-D4": 3.67, "B2GP-PLYP-D3(BJ)": 3.99, "CCSD(T)": 4.11}, "agreement": "They agree on its sign, and span 0.46 eV (11% of ωB97M-V's).", "of_which_eV": {"zero-point": -0.24, "spin–orbit": 0.0}}, {"dissociative ionisation": "e⁻ + BMe2(iPr) → BMe2⁺ + iPr + 2 e⁻", "eV": {"ωB97M-V": 9.99, "PBE0-D3(BJ)": 9.96, "r²SCAN-D4": 9.78, "B2GP-PLYP-D3(BJ)": 9.98, "CCSD(T)": 10.18}, "agreement": "They agree on its sign, and span 0.40 eV (4% of ωB97M-V's).", "of_which_eV": {"zero-point": -0.24, "spin–orbit": 0.0}, "dissociation_energy_of_BMe2(iPr)⁺_into_these_in_ωB97M-V_eV": 1.09}, {"dissociative ionisation": "e⁻ + BMe2(iPr) → BMe2 + iPr⁺ + 2 e⁻", "eV": {"ωB97M-V": 11.37, "PBE0-D3(BJ)": 11.26, "r²SCAN-D4": 11.1, "B2GP-PLYP-D3(BJ)": 11.32, "CCSD(T)": 11.53}, "agreement": "They agree on its sign, and span 0.43 eV (4% of ωB97M-V's).", "of_which_eV": {"zero-point": -0.23, "spin–orbit": 0.0}, "dissociation_energy_of_BMe2(iPr)⁺_into_these_in_ωB97M-V_eV": 2.47}, {"dissociative attachment": "e⁻ + BMe2(iPr) → BMe2⁻ + iPr", "eV": {"ωB97M-V": 4.07, "PBE0-D3(BJ)": 3.99, "r²SCAN-D4": 3.83, "B2GP-PLYP-D3(BJ)": 4.03, "CCSD(T)": 3.95}, "agreement": "They agree on its sign, and span 0.24 eV (6% of ωB97M-V's).", "of_which_eV": {"zero-point": -0.29, "spin–orbit": 0.0}}, {"dissociative attachment": "e⁻ + BMe2(iPr) → BMe2 + iPr⁻", "eV": {"ωB97M-V": 4.42, "PBE0-D3(BJ)": 4.29, "r²SCAN-D4": 4.1, "B2GP-PLYP-D3(BJ)": 4.34, "CCSD(T)": 4.34}, "agreement": "They agree on its sign, and span 0.32 eV (7% of ωB97M-V's).", "of_which_eV": {"zero-point": -0.29, "spin–orbit": 0.0}}, {"ion pair": "e⁻ + BMe2(iPr) → BMe2⁺ + iPr⁻ + e⁻", "eV": {"ωB97M-V": 10.29, "PBE0-D3(BJ)": 10.36, "r²SCAN-D4": 10.21, "B2GP-PLYP-D3(BJ)": 10.33, "CCSD(T)": 10.41}, "agreement": "They agree on its sign, and span 0.20 eV (2% of ωB97M-V's).", "of_which_eV": {"zero-point": -0.29, "spin–orbit": 0.0}}]}], "notes": ["In ωB97M-V the lowest dissociative ionisation here is e⁻ + BMe2(iPr) → BMe2⁺ + iPr + 2 e⁻, at 9.99 eV. It's the lowest in the other methods too.", "In ωB97M-V the lowest dissociative attachment here is e⁻ + BMe2(iPr) → BMe2⁻ + iPr, at 4.07 eV. It's the lowest in the other methods too."]}, "structures": [{"species": "BMe2(iPr)", "spin": "singlet", "in_ωB97X-D3(BJ)": {"parts": [{"part": "B", "count": 1, "Hirshfeld_charge_e": 0.19}, {"part": "Me", "count": 2, "distances_Å": {"B–C": 1.575}, "Hirshfeld_charge_e": -0.07}, {"part": "iPr", "count": 1, "distances_Å": {"B–C": 1.585}, "Hirshfeld_charge_e": -0.06}], "angles_degrees": {"C–B–C": [120]}, "zero_point_energy_eV": 4.668, "atoms_Å": "B 0.000 0.000 0.000; C -0.162 -1.004 1.203; H -0.248 -2.019 0.766; H -1.052 -0.843 1.831; H 0.734 -1.041 1.844; C 1.336 0.022 -0.837; H 1.120 -0.299 -1.873; H 1.725 1.051 -0.933; H 2.139 -0.619 -0.443; C -1.045 2.156 0.673; C -1.178 1.002 -0.346; C -1.200 1.543 -1.779; H -0.092 2.696 0.539; H -1.858 2.890 0.545; H -1.081 1.795 1.713; H -2.140 0.498 -0.139; H -0.275 2.096 -2.013; H -2.043 2.237 -1.936; H -1.295 0.733 -2.521"}}, {"species": "BMe2(iPr)⁺", "spin": "doublet", "⟨S²⟩_in_ωB97M-V": 0.75, "starts_relaxed": {"by the learned potential": 22, "by DFT": 2}, "in_ωB97X-D3(BJ)": {"parts": [{"part": "B", "count": 1, "Hirshfeld_charge_e": 0.31, "Hirshfeld_spin": 0.2}, {"part": "Me", "count": 2, "distances_Å": {"B–C": 1.527}, "Hirshfeld_charge_e": 0.1, "Hirshfeld_spin": 0.06}, {"part": "iPr", "count": 1, "distances_Å": {"B–C": 1.892}, "Hirshfeld_charge_e": 0.48, "Hirshfeld_spin": 0.64}], "angles_degrees": {"C–B–C": [108, 114, 138]}, "zero_point_energy_eV": 4.577, "atoms_Å": "B 0.000 0.000 0.000; C 1.485 0.270 -0.229; H 1.954 1.093 0.322; H 2.029 -0.669 -0.011; H 1.613 0.448 -1.314; C -1.048 -1.025 -0.449; H -1.869 -0.543 -1.008; H -0.570 -1.775 -1.103; H -1.504 -1.544 0.411; C -0.162 0.979 2.434; C -0.857 1.249 1.133; C -0.650 2.544 0.409; H 0.872 1.348 2.459; H -0.195 -0.081 2.732; H -0.741 1.524 3.209; H -1.884 0.864 1.083; H 0.386 2.904 0.449; H -1.293 3.289 0.923; H -1.004 2.517 -0.634"}}], "run_times": ["ωB97X-D3(BJ) relaxations of a neutral species, with its vibrations, and its single points in four functionals and with spin–orbit coupling, and its ions at that structure, its Hartree–Fock orbitals and its dipole in small fields, in PySCF (19 atoms): 368 s on 8 vCPUs (AMD EPYC).", "CCSD(T) in a quadruple-zeta basis, in PySCF, 3 runs (19 atoms): 263 to 2,018 s each on 16 vCPUs (AMD EPYC, Intel Xeon).", "search over the ions' shapes, conformers and spins, with the learned potential OrbMol-v2, 5 runs (4 to 19 atoms): 24 to 103 s each on 4 vCPUs (AMD EPYC).", "ωB97X-D3(BJ) relaxations of a cation, with its vibrations, and its single points in four functionals and with spin–orbit coupling, in PySCF (19 atoms): 475 s on 8 vCPUs (AMD EPYC).", "ωB97X-D3(BJ) relaxations of an anion, in PySCF (19 atoms): 534 s on 8 vCPUs (AMD EPYC).", "search over shapes, conformers and spins, with the learned potential OrbMol-v2 (15 atoms): 37 s on 4 vCPUs (AMD EPYC).", "ωB97X-D3(BJ) relaxations of a neutral species, with its vibrations, and its single points in four functionals and with spin–orbit coupling, and its ions at that structure, its Hartree–Fock orbitals and its dipole in small fields, in PySCF, 4 runs (4 to 15 atoms): 35 to 600 s each on 4 vCPUs (AMD EPYC).", "CCSD(T) in a quadruple-zeta basis, in PySCF, 5 runs (15 atoms): 110 to 676 s each on 8 vCPUs (AMD EPYC).", "ωB97X-D3(BJ) relaxations of a cation, with its vibrations, and its single points in four functionals and with spin–orbit coupling, in PySCF, 4 runs (4 to 15 atoms): 17 to 211 s each on 4 vCPUs (AMD EPYC).", "ωB97X-D3(BJ) relaxations of an anion, with its vibrations, and its single points in four functionals and with spin–orbit coupling, in PySCF, 4 runs (4 to 15 atoms): 29 to 583 s each on 4 vCPUs (AMD EPYC).", "CCSD(T) in a quadruple-zeta basis, in PySCF, 9 runs (4 to 10 atoms): 9 to 134 s each on 4 vCPUs (AMD EPYC, Intel Xeon)."]}